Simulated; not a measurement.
{"formula": "Sc3Ir4Zn", "space_group": "R-3m", "property": "relaxed structure and formation energy", "method": {"name": "r²SCAN", "program": "our DFT code", "known_error": "On alloys and other crystals with few anions or none in our tests, it missed measured formation enthalpies by 0.05 eV per atom and volumes by 1.5% on average. Its competing phases and elements may have used any of our builds. Put on one zero, their energies agreed within 0.13 meV per atom in nine of ten, but about one magnetic run in fifty ended in another state."}, "notes": ["A learned potential took the relaxation's first steps, and DFT finished it. No distortion of lower symmetry was looked for, except any that an order of spins or orbitals brings, so the crystal may be unstable against one.", "The values with spin–orbit coupling rest on a further run, with no atom moved. All the others leave it out. In our tests on six compounds, our DFT code and VASP differed by 0.01 eV per atom on average in the coupling's effect on the formation energy.", "The hull is built from a list of measured and predicted phases of these elements, in the same method. Most of those were relaxed by a learned potential and then loosely by DFT, which in a few left the potential's cell as it was.", "In our tests the cohesive energies of 22 transition metals missed by 0.4 eV per atom on average, and a compound carries its elements' errors in proportion.", "The states at the Fermi level are averaged over about 0.1 eV.", "A label such as Sc1 counts that element's sites, in the structure's order.", "The formation energy is relative to hcp Sc (ferromagnetic in r²SCAN, unlike the real metal; the moments lower that metal by about 40 meV per Sc atom), fcc Ir and hcp Zn."], "structure": {"cell": {"a": 4.472, "c": 21.842}, "sites": [["Sc", "3a", 0, 0, 0], ["Sc", "6c", 0, 0, 0.246], ["Ir", "6c", 0, 0, 0.1248], ["Ir", "6c", 0, 0, 0.3756], ["Zn", "3b", 0, 0, 0.5]], "relaxed_in": "r²SCAN", "before_relaxation": {"source": "a guess, made by putting other elements into another crystal's structure, and relaxing or resizing it with learned potentials", "space_group": "R-3m", "cell": {"a": 4.466, "c": 21.842}, "sites": [["Sc", "3a", 0, 0, 0], ["Sc", "6c", 0, 0, 0.2462], ["Ir", "6c", 0, 0, 0.1252], ["Ir", "6c", 0, 0, 0.376], ["Zn", "3b", 0, 0, 0.5]]}}, "values": {"formation_energy_eV_per_atom": -0.903, "energy_above_hull_meV_per_atom": 14, "cohesive_energy_eV_per_atom": 6.16, "band_gap_eV": 0.0, "states_at_fermi_level_per_eV_per_atom": 0.36, "unenhanced_sommerfeld_coefficient_mJ_per_K2_per_mol_of_atoms": 0.85, "density_g_per_cm3": 12.76, "volume_Å3_per_atom": 15.76, "magnetic_order": "none", "formation_energy_with_spin_orbit_eV_per_atom": -0.88, "band_gap_with_spin_orbit_eV": 0.0, "states_at_fermi_level_with_spin_orbit_per_eV_per_atom": 0.35, "dimensions_of_bonding": 3, "is_polar": false, "nearest_neighbours_Å": {"Sc–Ir": 2.65, "Ir–Zn": 2.72}, "neighbours": {"Sc1": "8 Ir (2 at 2.73 and 6 at 2.74 Å) and 6 Sc at 3.21 Å", "Sc2": "8 Ir at 2.65 to 2.83 Å, 3 Zn at 3.11 Å and 3 Sc at 3.21 Å", "Ir1": "5 Sc (1 at 2.65, 3 at 2.71 and 1 at 2.73 Å), 3 Zn at 2.74 Å and 6 Ir (3 at 3.15 and 3 at 3.16 Å)", "Ir2": "1 Zn at 2.72 Å, 7 Sc (3 at 2.74, 3 at 2.76 and 1 at 2.83 Å) and 6 Ir (3 at 3.15 and 3 at 3.17 Å)", "Zn": "8 Ir (2 at 2.72 and 6 at 2.74 Å) and 6 Sc at 3.11 Å"}, "lowest_mixture_of_other_formulas": [{"formula": "ScIr", "space_group": "Pm-3m", "share_of_atoms": 0.611, "formation_energy_eV_per_atom": -1.122, "structure_is_from": "the Materials Project"}, {"formula": "ScIr2", "space_group": "P6_3/mmc", "share_of_atoms": 0.208, "formation_energy_eV_per_atom": -0.848, "structure_is_from": "OQMD"}, {"formula": "Ir4Zn9", "space_group": "I4/mmm", "share_of_atoms": 0.181, "formation_energy_eV_per_atom": -0.305, "structure_is_from": "our own calculations"}], "energy_above_that_mixture_meV_per_atom": 14}, "notes_on_the_results": {"notes": ["Another structure of this formula, one from Alexandria in space group P4/mmm, lies 11 meV per atom below the crystal. That structure has a formation energy of −0.914 eV per atom and 15.8 Å³ per atom, and is listed with 8 atoms in its primitive cell. On its own mesh of k-points, that structure's gap is zero in r²SCAN.", "The ScIr₂ in the mixture lies 37 meV per atom below a measured form, which is in space group Fd-3m (COD 2310175).", "The relaxed crystal is itself among the listed phases, one built by analogy with a form of Sc₃MgIr₄.", "No lower state came from starting with parallel spins."]}, "run_times": {"relaxation_and_ground_state": ["The learned potential PET-MAD, first guess at the structure, which DFT may not use (8 atoms): 12 s on 4 vCPUs (Intel Xeon).", "Our DFT code, r²SCAN single point, 5 runs (8 atoms): from 7 s (256 k-points, light settings) to 17 s (864 k-points) on 4 vCPUs (AMD EPYC), summing to 56 s.", "Our DFT code, r²SCAN relaxation (8 atoms, 338 k-points, 4 steps): 14 s on 4 vCPUs (AMD EPYC).", "Our DFT code, r²SCAN single point with band energies (8 atoms, 392 k-points, bands at 180 k-points): 23 s on 4 vCPUs (AMD EPYC).", "Our DFT code, r²SCAN single point with density of states (8 atoms, 196 k-points, 1,568-point k-mesh for the density of states): 17 s on 4 vCPUs (AMD EPYC).", "Our DFT code, r²SCAN+SOC single point with density of states (8 atoms, 196 k-points, 1,568-point k-mesh for the density of states): 16 s on 16 vCPUs (AMD EPYC).", "Together these used 12 vCPU-minutes."]}}